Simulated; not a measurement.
{"material": "VZn₃ on α-Ga₂O₃(11-20)", "family": "contacts to zinc oxide and gallium oxide", "design": {"semiconductor": "alpha-Ga2O3", "face": "(11-20)", "contact": "VZn3"}, "name": "VZn₃ on α-Ga₂O₃(11-20)", "semiconductor": "alpha-Ga2O3", "semiconductor_face": "(11-20)", "contact": "VZn3", "contact_structure": "relaxed from COD 1527225", "contact_space_group": "Pm-3m", "spin": "none, so any magnetic order is left out", "terminating_element": null, "segregated_element": null, "method": "Periodic cells of alternating semiconductor and contact, each with two interfaces and its own orientation of the contact, which takes the strain. The learned potential PET-MAD chose each cell's endings and arrangement. Our DFT code then relaxed all but the semiconductor's middle in r²SCAN (PAW, 480 eV). A barrier joins r²SCAN's Fermi level to the bulk's HSE06 band edges through the electrostatic potential in that middle, with spin–orbit coupling in the valence edge. It and the interface energy are means of the cell's two interfaces. The interface energy is against the bulk semiconductor and the strained contact, whose strain energy is the learned potential's, at the chemical potentials given, which are in the middle of any range that is left free, and against the pure element for any added atoms. That with no reservoir has each cell at the potentials that favour it least, of those that the two crystals allow. A relaxation has settled once its forces are under 0.12 eV/Å and the next step promises under 0.03 eV, or once they are under 0.35 eV/Å and two steps have gained under 0.03 eV.", "check_against_measurements": {"summary": "This method failed its comparison with measurements on such contacts. Against published electron barriers of 28 contacts on ZnO and β-Ga₂O₃, it was 0.57 eV off (root mean square), and 0.28 eV too low on average. The difference between two contacts was 0.75 eV off, which is worse than the 0.25 eV of predicting none, as it makes barriers vary with the metal far more than measured ones do. Compounds and interface energies are unchecked. That comparison came before the search was made to favour stoichiometric faces, and a rerun of most of its cases was still worse than predicting none. The calculated gaps of ZnO and β-Ga₂O₃ are only 2.50 and 4.19 eV, against a measured 3.35 (as quoted in Allen's thesis, University of Canterbury, 2008) and 4.88 (as quoted by Mock et al., Physical Review B 96, 245205, 2017), so hole barriers are probably too low. So these values are this method's, and aren't known to be a real contact's.", "properties": {}}, "notes": ["with one cell, the barrier is that of the arrangement found, and another search could give a different one", "every interface is clean and at 0 K; the search lets the outer 3 to 4 Å of each crystal mix, which for a reactive metal can take up most or all of the contact, as that may be only 11 Å thick", "the search is short and can miss the lowest arrangement, and the barriers have no image lowering or band bending", "the k-mesh is shifted to leave out the zone's centre, so states at a band's very edge aren't sampled; a negative barrier means that the Fermi level lies in the band, and its size is rough", "VASP supplied the band edges' small steps from the k-mesh to the true extrema, and the spin–orbit shift", "in choosing the cells, any more or less O than a stoichiometric face has was priced at whichever end of the semiconductor's range of chemical potentials favours it least"], "caution": "Some of these results are doubtful; see the notes after them.", "electron_barrier_eV": 0.74, "hole_barrier_eV": 3.89, "hse06_band_gap_eV": 4.62, "interface_energy_J_per_m2": 0.28, "interface_energy_with_no_reservoir_J_per_m2": 1.75, "values_are": "means over the cells", "cells_without_a_result": 0, "barrier_standard_error_eV": 0.27, "barrier_standard_error_is": "from the 0.27 eV by which such a contact's cells usually scatter", "chemical_potentials_against_the_elements_eV": {"Ga": -2.59, "O": -1.72, "V": -0.17, "Zn": -0.06}, "cells": [{"contact_face": "(110)", "contact_strains_percent": [2.6, -6.8], "area_angstrom2": 38.7, "formula": "Ga32O52V12Zn32", "electron_barrier_eV": 0.74, "hole_barrier_eV": 3.89, "interface_energy_J_per_m2": 0.28, "k_mesh": [6, 4, 1], "largest_force_eV_per_angstrom": 0.096, "relaxation_settled": true, "thickest_mixed_layer_angstrom": 0.0, "contact_atoms": 44, "contact_atoms_over_3.6_angstrom_from_the_semiconductors": 28, "structure_from_the_learned_potential": {"lattice_angstrom": [[5.325, 0.0, 0.0], [0.659, 7.264, 0.0], [0.304, 3.634, 36.21]], "species": ["Zn", "Zn", "V", "V", "Zn", "Zn", "Zn", "Zn", "V", "V", "Zn", "Zn", "O", "O", "O", "O", "O", "Ga", "Ga", "Ga", "Ga", "O", "O", "O", "O", "O", "O", "Ga", "Ga", "Ga", "Ga", "O", "O", "O", "O", "O", "O", "Ga", "Ga", "Ga", "Ga", "O", "O", "O", "O", "O", "O", "Ga", "Ga", "Ga", "Ga", "O", "O", "O", "O", "O", "O", "Ga", "Ga", "Ga", "Ga", "O", "O", "O", "O", "O", "O", "Ga", "Ga", "Ga", "Ga", "O", "O", "O", "O", "O", "O", "Ga", "Ga", "Ga", "Ga", "O", "O", "O", "O", "O", "O", "Ga", "Ga", "Ga", "Ga", "O", "O", "O", "O", "O", "Zn", "Zn", "V", "V", "Zn", "Zn", "Zn", "Zn", "V", "V", "Zn", "Zn", "Zn", "Zn", "Zn", "Zn", "V", "V", "Zn", "Zn", "Zn", "Zn", "Zn", "Zn", "V", "V", "Zn", "Zn", "Zn", "Zn", "Zn", "Zn"], "cartesian_positions_angstrom": [[0.532, 3.856, -14.021], [0.242, 0.155, -13.988], [2.888, 0.146, -13.966], [3.211, 3.898, -13.964], [4.323, 2.024, -12.832], [1.736, 2.043, -12.766], [4.716, 5.619, -12.512], [2.021, 5.57, -12.516], [0.263, 0.414, -11.275], [0.416, 3.568, -11.233], [3.032, 0.429, -11.168], [3.186, 3.659, -10.98], [2.244, 6.588, -10.514], [0.211, 1.919, -10.203], [2.896, 1.88, -9.695], [1.346, 4.176, -9.703], [5.196, 6.847, -9.654], [4.477, 4.582, -8.895], [1.613, 6.225, -8.743], [1.438, 2.488, -8.667], [4.286, 1.173, -8.63], [0.905, 0.719, -7.935], [4.839, 2.93, -7.913], [3.13, 5.462, -7.845], [5.789, 5.411, -7.376], [2.166, 2.94, -6.983], [3.538, 0.704, -6.962], [4.363, 6.186, -6.274], [1.941, 4.699, -6.257], [1.655, 1.036, -6.191], [4.037, 2.61, -6.183], [3.88, 4.379, -5.505], [2.427, 6.52, -5.514], [5.505, 1.819, -5.253], [2.833, 1.821, -4.724], [1.197, 4.342, -4.53], [5.115, 6.552, -4.536], [1.357, 2.582, -3.738], [4.298, 1.05, -3.738], [4.627, 4.682, -3.738], [1.687, 6.214, -3.738], [0.873, 0.713, -2.982], [4.781, 2.919, -2.982], [3.157, 5.448, -2.76], [5.819, 5.448, -2.225], [3.536, 0.713, -2.003], [2.119, 2.919, -2.003], [4.349, 6.214, -1.246], [1.965, 4.682, -1.246], [1.635, 1.05, -1.246], [4.019, 2.582, -1.246], [3.865, 4.345, -0.489], [2.449, 6.551, -0.489], [5.49, 1.816, -0.267], [2.827, 1.816, 0.267], [1.203, 4.345, 0.489], [5.111, 6.551, 0.489], [1.357, 2.582, 1.246], [4.298, 1.05, 1.246], [4.627, 4.682, 1.246], [1.687, 6.214, 1.246], [0.873, 0.713, 2.003], [4.781, 2.919, 2.003], [3.157, 5.448, 2.225], [0.494, 5.448, 2.76], [3.536, 0.713, 2.982], [2.119, 2.919, 2.982], [4.349, 6.214, 3.738], [1.965, 4.682, 3.738], [1.635, 1.05, 3.738], [4.019, 2.582, 3.738], [3.858, 4.342, 4.53], [2.452, 6.552, 4.535], [5.495, 1.822, 4.724], [2.841, 1.818, 5.252], [1.215, 4.378, 5.504], [5.088, 6.52, 5.513], [4.317, 1.037, 6.191], [1.373, 2.609, 6.182], [4.6, 4.698, 6.259], [1.699, 6.186, 6.272], [0.871, 0.704, 6.962], [4.825, 2.939, 6.983], [3.125, 5.412, 7.373], [5.788, 5.464, 7.844], [3.561, 0.719, 7.932], [2.17, 2.931, 7.915], [1.617, 1.171, 8.63], [4.091, 2.486, 8.664], [4.269, 6.227, 8.742], [1.804, 4.585, 8.898], [2.53, 6.843, 9.651], [4.014, 4.168, 9.712], [0.224, 1.876, 9.691], [2.861, 1.918, 10.2], [4.896, 6.585, 10.516], [0.505, 3.66, 10.971], [0.353, 0.435, 11.165], [3.061, 3.567, 11.23], [2.91, 0.414, 11.278], [2.037, 5.623, 12.508], [4.666, 5.574, 12.51], [4.376, 2.046, 12.767], [1.64, 2.025, 12.828], [0.526, 3.901, 13.959], [0.203, 0.148, 13.962], [2.882, 0.155, 13.986], [3.174, 3.86, 14.014], [2.038, 5.655, 15.363], [1.687, 2.028, 15.388], [4.697, 5.654, 15.378], [4.368, 2.014, 15.372], [2.865, 0.205, 16.729], [3.203, 3.84, 16.737], [0.205, 0.206, 16.725], [0.536, 3.84, 16.735], [4.695, 5.658, 18.104], [4.365, 2.023, 18.106], [2.034, 5.654, 18.101], [1.704, 2.025, 18.103], [0.21, 0.208, 19.468], [0.532, 3.837, 19.478], [2.868, 0.209, 19.472], [3.196, 3.838, 19.483], [2.031, 5.647, 20.835], [1.7, 2.023, 20.828], [4.678, 5.658, 20.818], [4.37, 2.022, 20.844]]}, "structure_relaxed_in_r2scan": {"lattice_angstrom": [[5.325, 0.0, 0.0], [0.659, 7.264, 0.0], [0.358, 3.648, 36.156]], "species": ["Zn", "Zn", "V", "V", "Zn", "Zn", "Zn", "Zn", "V", "V", "Zn", "Zn", "O", "O", "O", "O", "O", "Ga", "Ga", "Ga", "Ga", "O", "O", "O", "O", "O", "O", "Ga", "Ga", "Ga", "Ga", "O", "O", "O", "O", "O", "O", "Ga", "Ga", "Ga", "Ga", "O", "O", "O", "O", "O", "O", "Ga", "Ga", "Ga", "Ga", "O", "O", "O", "O", "O", "O", "Ga", "Ga", "Ga", "Ga", "O", "O", "O", "O", "O", "O", "Ga", "Ga", "Ga", "Ga", "O", "O", "O", "O", "O", "O", "Ga", "Ga", "Ga", "Ga", "O", "O", "O", "O", "O", "O", "Ga", "Ga", "Ga", "Ga", "O", "O", "O", "O", "O", "Zn", "Zn", "V", "V", "Zn", "Zn", "Zn", "Zn", "V", "V", "Zn", "Zn", "Zn", "Zn", "Zn", "Zn", "V", "V", "Zn", "Zn", "Zn", "Zn", "Zn", "Zn", "V", "V", "Zn", "Zn", "Zn", "Zn", "Zn", "Zn"], "cartesian_positions_angstrom": [[0.441, 3.833, -14.001], [0.161, 0.118, -13.981], [2.81, 0.132, -13.954], [3.111, 3.852, -13.889], [4.256, 1.976, -12.817], [1.629, 1.992, -12.781], [4.647, 5.604, -12.481], [1.967, 5.586, -12.517], [0.201, 0.339, -11.256], [0.377, 3.558, -11.238], [2.914, 0.46, -11.227], [3.125, 3.675, -10.975], [2.224, 6.554, -10.47], [0.068, 1.866, -10.219], [2.815, 1.814, -9.672], [1.36, 4.098, -9.709], [5.195, 6.723, -9.526], [4.47, 4.672, -8.949], [1.614, 6.241, -8.704], [1.379, 2.472, -8.651], [4.239, 1.149, -8.658], [0.885, 0.726, -7.89], [4.813, 2.941, -7.945], [3.141, 5.473, -7.812], [5.822, 5.394, -7.305], [2.162, 2.928, -6.963], [3.544, 0.706, -6.935], [4.378, 6.178, -6.278], [1.955, 4.685, -6.245], [1.666, 1.037, -6.179], [4.048, 2.607, -6.218], [3.883, 4.366, -5.486], [2.44, 6.522, -5.486], [5.503, 1.825, -5.233], [2.834, 1.821, -4.702], [1.205, 4.346, -4.502], [5.119, 6.549, -4.515], [1.357, 2.582, -3.738], [4.298, 1.05, -3.738], [4.627, 4.682, -3.738], [1.687, 6.214, -3.738], [0.873, 0.713, -2.982], [4.781, 2.919, -2.982], [3.157, 5.448, -2.76], [5.819, 5.448, -2.225], [3.536, 0.713, -2.003], [2.119, 2.919, -2.003], [4.349, 6.214, -1.246], [1.965, 4.682, -1.246], [1.635, 1.05, -1.246], [4.019, 2.582, -1.246], [3.865, 4.345, -0.489], [2.449, 6.551, -0.489], [5.49, 1.816, -0.267], [2.827, 1.816, 0.267], [1.203, 4.345, 0.489], [5.111, 6.551, 0.489], [1.357, 2.582, 1.246], [4.298, 1.05, 1.246], [4.627, 4.682, 1.246], [1.687, 6.214, 1.246], [0.873, 0.713, 2.003], [4.781, 2.919, 2.003], [3.157, 5.448, 2.225], [0.494, 5.448, 2.76], [3.536, 0.713, 2.982], [2.119, 2.919, 2.982], [4.349, 6.214, 3.738], [1.965, 4.682, 3.738], [1.635, 1.05, 3.738], [4.019, 2.582, 3.738], [3.867, 4.346, 4.503], [2.457, 6.549, 4.515], [5.497, 1.823, 4.701], [2.842, 1.825, 5.234], [1.222, 4.368, 5.488], [5.106, 6.523, 5.485], [4.33, 1.038, 6.18], [1.387, 2.609, 6.217], [4.619, 4.688, 6.245], [1.718, 6.18, 6.278], [0.885, 0.708, 6.936], [4.825, 2.931, 6.962], [3.162, 5.399, 7.307], [5.808, 5.472, 7.814], [3.551, 0.73, 7.891], [2.157, 2.943, 7.942], [1.581, 1.153, 8.658], [4.047, 2.476, 8.651], [4.282, 6.244, 8.706], [1.814, 4.672, 8.948], [2.54, 6.728, 9.527], [4.03, 4.104, 9.708], [0.158, 1.82, 9.673], [2.738, 1.872, 10.219], [4.896, 6.56, 10.472], [0.473, 3.681, 10.975], [0.261, 0.466, 11.229], [3.049, 3.563, 11.239], [2.873, 0.347, 11.256], [1.997, 5.612, 12.482], [4.642, 5.593, 12.517], [4.304, 2.0, 12.782], [1.606, 1.983, 12.819], [0.464, 3.861, 13.892], [0.164, 0.141, 13.956], [2.839, 0.127, 13.982], [3.12, 3.843, 14.003], [1.975, 5.628, 15.339], [1.644, 2.008, 15.369], [4.652, 5.624, 15.35], [4.324, 1.992, 15.361], [2.825, 0.185, 16.704], [3.161, 3.819, 16.713], [0.169, 0.184, 16.72], [0.494, 3.823, 16.711], [4.655, 5.637, 18.079], [4.326, 2.002, 18.081], [1.993, 5.634, 18.078], [1.663, 2.005, 18.08], [0.173, 0.189, 19.446], [0.496, 3.819, 19.455], [2.831, 0.193, 19.448], [3.165, 3.818, 19.439], [1.998, 5.628, 20.797], [1.667, 1.996, 20.809], [4.644, 5.644, 20.79], [4.316, 2.0, 20.82]]}}], "notes_on_the_results": {"notes": ["in cell 1 the two interfaces together hold much more O than the semiconductor's formula gives, as the search could add and remove atoms; a real contact with less O to draw on could have another barrier", "the search could add or remove atoms at the chemical potentials given, as if from a reservoir, and the interface energy includes what that gained; had the two crystals been their only source, with pure elements left over, the same cells would give 1.75 J/m², or less if those elements reacted in turn"]}, "run_times": ["structure search with the learned potential PET-MAD (128 atoms): 778 s on 16 vCPUs (AMD EPYC).", "r²SCAN relaxation in our DFT code (128 atoms): 193 s on 16 vCPUs (AMD EPYC).", "r²SCAN single point in our DFT code (128 atoms): 607 s on 16 vCPUs (AMD EPYC)."]}